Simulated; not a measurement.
{"formula": "Rb2TlCrF6", "space_group": "Fm-3m", "property": "band gap", "method": {"name": "HSE06, without phonons or spin–orbit coupling, but for the values that name the coupling", "program": "dft", "known_error": "In our tests on 44 magnetic insulators of 3d metals, HSE06 missed the measured gap, mostly an edge of absorption, by 0.7 eV on average, and was usually too wide."}, "notes": ["Whether the gap is direct is judged in the zone of the magnetic cell, which is twice as large as the crystal's primitive cell and folds its bands.", "Excitations within a partly filled d shell can absorb light far below this gap.", "That is with the moments along c, and is only an estimate, since a magnet's band edges may be other states in the two methods.", "The remaining notes are on the crystal's structure and ground state.", "r²SCAN+U can choose the wrong magnetic order, or give one to a crystal that really has none."], "caution": "The crystal's structure or ground state is in some doubt; see the notes after the results.", "values": {"band_gap_eV": 5.59, "gap_type": "indirect", "least_direct_gap_eV": 5.65, "band_gap_with_spin_orbit_eV": 5.41, "sizes_of_the_largest_moments_within_atomic_spheres_μB": {"Cr": 2.43}}, "structure": {"cell": {"a": 9.029}, "sites": [["Rb", "8c", 0.25, 0.25, 0.25], ["Tl", "4a", 0, 0, 0], ["Cr", "4b", 0.5, 0.5, 0.5], ["F", "24e", 0.288, 0, 0]], "relaxed_in": "r²SCAN+U (U = 1 eV on Cr)", "starting_structure": "a calculated one from the Materials Project"}, "ground_state": {"method": "r²SCAN+U", "program": "dft", "energy_above_hull_meV_per_atom": 18, "band_gap_eV": 4.19, "band_gap_with_spin_orbit_eV": 4.01, "magnetic_order": "antiferromagnetic", "kind_of_order_is_decided_in_this_method": false}, "notes_on_the_results": {"notes": ["The gap with spin–orbit coupling is HSE06's, less the 0.18 eV that the coupling takes from the gap in r²SCAN+U on this structure.", "The remaining notes are on the crystal's structure and ground state.", "The magnetic order is undecided, since the lowest states are too close to rank with confidence.", "The gap depends on the order: in r²SCAN+U and on the same k-points, another state, with a net moment of 3.0 μB per formula unit, has a gap that is 0.19 eV narrower."]}, "run_times": {"this_property": ["HSE06 single point with band energies (20 atoms, 16 k-points, bands at 3 k-points, spin-polarised): 43 s on 16 vCPUs (Intel Xeon)."]}}